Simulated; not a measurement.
{"formula": "Ti2AuAl3", "space_group": "P6_3/mmc", "property": "optical response and colour of a metal", "method": {"name": "r²SCAN", "program": "dft", "known_error": "In our tests on 21 metals, its reflectance near 633 nm missed the measured one by 4 percentage points in the median, but by 19 to 28 in copper, TiN and AuAl₂, and in an earlier test by 38 in VN."}, "notes": ["The spectrum is that of independent particles, without local fields or spin–orbit coupling. The free electrons' damping isn't calculated, but taken as 0.1 eV. The transitions between bands are smeared by 0.1 eV, and their lifetimes, which would smooth peaks and dips, are left out.", "A reflectance is a flat surface's at normal incidence, and the colour is that of its mirror reflection in daylight. They and ε are means over polarisations. The film is free-standing and has that mean ε, and the sunlight is AM1.5G. The sphere is far smaller than the wavelength, and a value for a range is a mean over photon energy.", "These are the figures of the magnetic order that is given, and can change much with that order. The plasma energy and colour can be far off if the moments are false.", "The lowest plasmon is taken as the first energy at which ε₁ rises through zero with an ε₂ under 2, or under 5 if that zero is sharp. The strongest peak of energy loss can lie far higher. Over 8 eV ε₁ often grazes zero, so the plasmon can be many eV wide, and another zero could have counted. Its energy hasn't been tested against measurement.", "The remaining notes are on the crystal's structure and ground state.", "r²SCAN can give a metal moments that are too large, or that the real one lacks, and can choose the wrong order."], "caution": "The crystal's structure or ground state is in some doubt; see the notes after the results.", "values": {"unscreened_plasma_energy_of_free_electrons_eV": 2.91, "least_unscreened_plasma_energy_over_polarisations_eV": 2.32, "polarisation_of_plasmon_and_onset": "along c", "lowest_plasmon_eV": 17.67, "interband_onset_eV": null, "reflectance_percent": {"450 nm": 48, "550 nm": 52, "633 nm": 54, "650 nm": 54}, "permittivity_at_633_nm": {"ε1": 1.0, "ε2": 21}, "interband_ε2": {"0.5 eV": 65, "0.75 eV": 45, "1 eV": 30, "1.25 eV": 24, "1.5 eV": 25, "2 eV": 21, "3 eV": 12, "5 eV": 15}, "colour_CIELAB": {"L*": 77, "a*": 0, "b*": 4, "C*": 4}, "sunlight_absorbed_by_an_opaque_piece_percent": 45, "daylight_through_a_10_nm_film_percent": 24, "width_of_hyperbolic_range_eV": 0.0, "absorption_of_a_small_sphere_in_water_um2_per_um3": {"400 to 700 nm": 16, "700 to 1350 nm": 5.2}, "mean_interband_ε2_from_800_to_2500_nm": 36}, "structure": {"cell": {"a": 5.217, "c": 8.168}, "sites": [["Ti", "4f", "1/3", "2/3", 0.073], ["Au", "2a", 0, 0, 0], ["Al", "6h", 0.8276, 0.6552, 0.25]], "relaxed_in": "r²SCAN", "starting_structure": "a calculated one from the Alexandria database"}, "ground_state": {"method": "r²SCAN", "program": "dft", "energy_above_hull_meV_per_atom": 0, "magnetic_order": "ferromagnetic", "kind_of_order_is_decided_in_this_method": false}, "notes_on_the_results": {"notes": ["The free electrons' plasma energy is 2.91 eV (2.3 across c and 3.8 along c). The plasmon is given for light polarised along c, where the crystal conducts best. That polarisation's ε₁ first rises through zero at 1.17 eV, but with an ε₂ of 29 that is too damped to count as a plasmon. The lowest zero that is sharp, or has little loss, is the plasmon at 17.67 eV.", "Up to 8 eV, the mean ε₂ of the transitions between bands has a local peak of 15 at 5.0 eV. For light polarised along c, the ε₂ of the transitions between bands is already over 1 at 0.3 eV, the lowest energy that is looked at, so no onset is given. A clear window, in which it stays under 1 just above the plasmon, is looked for only where the plasmon lies under 5 eV.", "The absorption of a small sphere of it in water has no strong, clear peak between 0.5 and 5 eV, but rises to 35 μm² per μm³ by 5 eV. The sphere's plasmon needs ε₁ near −3.5 and a small ε₂.", "From 1.45 eV to 1.94 eV, ε₁ is negative for one polarisation and positive for another, and that is the widest of several such stretches. But to count as hyperbolic it has to be larger in size than ε₂ in both, and no such range is 0.05 eV wide. Within that stretch it comes nearest at 1.64 eV, where ε is 6.7 + 24i across c and −2.8 + 25i along c.", "The remaining notes are on the crystal's structure and ground state.", "The magnetic order is undecided, since the lowest states are too close to rank with confidence."]}, "run_times": {"this_property": ["r²SCAN single point with independent-particle optics (12 atoms, 864 k-points, 132 bands, k·p interpolation between the k-points, spin-polarised): 74 s on 16 vCPUs (Intel Xeon)."]}}